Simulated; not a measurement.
{"step": "HCHO* → CH2* + O*", "face": "PtSi(011)", "about": "Part of a network of reactions for the thermal atomic layer deposition of PtSi on itself. The slab was cut from the crystal at rev-vdW-DF2's lattice (a = 5.657, b = 3.626, c = 5.967 Å), and is 8.2 Å thick, with its lowest 50% of atoms held and Si outermost. In rev-vdW-DF2 it had the lowest surface energy of 37 endings of 9 low-index faces that aren't polar, each in its smallest cell, at chemical potentials midway between those of the film's equilibria with its two neighbouring solids. In rev-vdW-DF2's tests of this slab with Cl, CO and an adatom, a finer k-mesh than the energies' moved an energy of adsorption by up to 0.02 eV (1.4%), and more held layers by 0.11 eV (9.7%), where the percentages are of those energies' mean size.", "method": "Plane-wave PAW DFT in our DFT code. rev-vdW-DF2 made the structures and vibrations, from starts that learned potentials proposed, and r²SCAN+rVV10, optB88-vdW and RPBE are single points on those structures. optB88-vdW is close kin to rev-vdW-DF2, so their agreement shows little, and RPBE has no dispersion, so it binds large fragments too weakly. A star marks what is adsorbed. Each fragment is alone in its cell on a clean face, where a film that grows is crowded and rough. Energies are electronic, with no zero-point energy unless they say so. The slab is Pt48Si48, with its lowest 48 atoms held, in a cell of 1.58 nm² by 22.5 Å, with a dipole correction. Its k-mesh is 2×2 shifted for structures and 2×2 shifted for energies, which are extrapolated from a Gaussian smearing of 0.2 eV. Each energy had a search for lower electronic states. rev-vdW-DF2's also tested for a magnet, and the other methods have spin only where it found one. Wavenumbers are with the slab held still, so by the reduced mass the stretch of a bond to one of its atoms is too low, by up to about half where that atom is much the lighter. Reactants and products are each at their lowest found, and apart, from runs that aren't among those timed here. Free molecules and solids were relaxed in rev-vdW-DF2 too, in cells and meshes of their own, and each method has one cutoff for them and the slab. Atoms count as bonded within 1.22 times the sum of their covalent radii plus 0.1 Å, and hollows of different stacking aren't told apart.", "search": "The learned potential PET-MAD began 18 scans and 40 guesses with the bonds half made, and refined the lowest, which it also tried at 24 other places. Another learned potential climbed from 32 copies of the lowest tops. DFT tried 1 of the lowest paths, and a lower one may exist. Moves between sites and conformers are taken to be faster than the step. One calculator jumped between all these structures, which is the likely cause of any warning on its trajectory's energy.", "known_errors": ["Against 15 barriers of small molecules on Ru, Rh, Ir and NiAl, derived from measurements (three are those of functionals that match molecular beams, one of them RPBE), the mean absolute error was 0.41 eV (46% of the mean size) in rev-vdW-DF2, 0.50 (55%) in r²SCAN+rVV10, 0.35 (39%) in optB88-vdW and 0.16 (18%) in RPBE. On average rev-vdW-DF2 put the 7 from the gas 0.56 eV (77%) too low, the 5 splittings on the surface 0.29 eV (31%) too low and the 3 recombinations 0.28 eV (22%) too high. In rev-vdW-DF2, 29 differences between them of over 0.2 eV (0.87 on average) were 58% off, and 86% had the right sign. So rev-vdW-DF2 missed our pass mark (0.2 eV and 25%, with differences under 50% off and 85% right in sign). RPBE met it. Trends between faces are barely tested. No measured case had a halogen, a precursor or a large ligand, or was on Mo or a silicide.", "A random 162 steps were searched again on PET-MAD alone, about three times as hard and from another seed. In rev-vdW-DF2 its top was over 0.1 eV lower (about 14% of a typical barrier) in 24, and that much higher in 11. Only 10 of the lower ones were converged saddles that lead to the products, and those were at most 0.5 eV lower.", "As a test of the program alone, VASP made r²SCAN+rVV10 single points on the same structures for 1099 steps of smaller fragments without spin. Its barriers differed from our DFT code's by a mean 0.004 eV (0.6% of their mean size), and by at most 0.03."], "outcome": "The top is a saddle that was converged on DFT's forces, with a negative curvature along its mode. DFT relaxations from its two sides gave the structures before and after it. Those could stop at 0.05 eV/Å, so either may be a shelf and no true minimum.", "top_above_the_reactants_eV": {"rev-vdW-DF2": 1.12, "r²SCAN+rVV10": 1.08, "optB88-vdW": 1.06, "RPBE": 1.08, "range": "0.06 eV, 6% of their mean size (0.06 eV without RPBE)"}, "top_above_the_free_molecule_eV": {"rev-vdW-DF2": -0.89, "r²SCAN+rVV10": -1.27, "optB88-vdW": -0.96, "RPBE": -0.44, "range": "0.83 eV, 93% of their mean size (0.38 eV without RPBE)", "signs": "agree"}, "reaction_energy_eV": {"rev-vdW-DF2": 0.21, "r²SCAN+rVV10": 0.14, "optB88-vdW": 0.14, "RPBE": 0.31, "range": "0.17 eV, 85% of their mean size (0.07 eV without RPBE)", "signs": "agree"}, "rates": {"about": "By transition-state theory, at kT/h over the highest in free energy of the top and the two sides, with no tunnelling, diffusion or count of equivalent paths. Where two fragments meet, a constant is per site, and is to be multiplied by both coverages. The adsorbate's atoms vibrate harmonically on a rigid slab, with imaginary modes and those under 50 cm⁻¹ raised to that, which understates the entropy of what is loosely bound.", "°C": [200, 300, 400], "forward": {"rev-vdW-DF2_zero_point_change_to_the_top_eV": -0.11, "rev-vdW-DF2_prefactor_over_the_top_at_300_°C_per_s": "2.2e+13", "log10_rate_constant_per_s": {"rev-vdW-DF2": [2.5, 4.4, 5.8], "r²SCAN+rVV10": [2.8, 4.8, 6.1], "optB88-vdW": [3.1, 5.0, 6.3], "RPBE": [2.9, 4.8, 6.2], "range": [0.6, 0.6, 0.5], "range_without_RPBE": [0.6, 0.6, 0.5]}}, "backward": {"rev-vdW-DF2_zero_point_change_to_the_top_eV": -0.05, "rev-vdW-DF2_prefactor_over_the_top_at_300_°C_per_s": "2.5e+13", "log10_rate_constant_per_s": {"rev-vdW-DF2": [4.2, 5.8, 7.0], "r²SCAN+rVV10": [3.9, 5.6, 6.8], "optB88-vdW": [4.2, 5.8, 7.0], "RPBE": [5.8, 7.2, 8.1], "range": [1.9, 1.6, 1.3], "range_without_RPBE": [0.3, 0.2, 0.2]}}, "from_the_gas": {"about": "Of an ideal gas that is trapped at every collision, and then either leaves or takes this step, on 15 sites a nm².", "collisions_per_site_and_s_at_10_Pa": [15000.0, 13000.0, 12000.0], "log10_chance_per_collision": {"rev-vdW-DF2": [0.0, 0.0, 0.0], "r²SCAN+rVV10": [0.0, 0.0, 0.0], "optB88-vdW": [0.0, 0.0, 0.0], "RPBE": [-0.1, -0.3, -0.6], "range": [0.1, 0.3, 0.6], "range_without_RPBE": [0.0, 0.0, 0.0]}}}, "in_rev-vdW-DF2": {"apart": {"HCHO*": "C to 1 Si; O to 1 Si", "CH2*": "C to 1 Pt and 1 Si", "O*": "O to 2 Si"}, "along_the_path": {"before": {"eV_against_the_top_on_the_structures_mesh": -1.11, "parting_C1–O4_Å": 1.45, "bonded": "C to 1 Si; O to 1 Si"}, "top": {"eV_against_the_top_on_the_structures_mesh": 0.0, "parting_C1–O4_Å": 2.35, "bonded": "C to 1 Si; O to 1 Si"}, "after": {"eV_against_the_top_on_the_structures_mesh": -0.58, "parting_C1–O4_Å": 3.19, "bonded": "C to 1 Pt and 1 Si; O to 1 Si"}}, "at_the_top": {"bonds_to_the_slab_Å": {"C1–Si(s)": [1.83], "O4–Si(s)": [1.58]}, "own_bonds_Å": {"C1–H2": 1.09, "C1–H3": 1.09}, "bader_charge_e": -1.82, "bader_charges_e": {"C1": -0.72, "H2": 0.09, "H3": 0.1, "O4": -1.29}, "work_function_eV": {"clean": 5.07, "with_it": 5.2}, "moment_of_the_cell_μB": 0.32, "largest_move_of_a_slab_atom_Å": 0.18, "wavenumbers_cm-1": "269i 115 154 174 438 590 683 733 816 1329 3041 3145", "structure_Å": "C1 0.00 0.00 1.68; H2 0.43 -0.67 2.43; H3 -0.45 0.91 2.08; O4 1.89 1.38 1.54; Si(s) -0.27 -0.53 -0.05; Si(s) 2.00 1.93 0.06"}}, "notes": ["No barrier was sought between the gas and its adsorbed state."], "notes_on_the_results": {"doubts": ["O* moves an atom of the slab by 1.6 Å, so it doesn't simply lie on the face as that was cut."]}, "run_times": ["a search for a fragment's poses with the learned potential PET-MAD (100 atoms): 307 s on 16 vCPUs (Intel Xeon).", "a search for a step's saddles with the learned potential PET-MAD (100 atoms): 1,086 s on 16 vCPUs (AMD EPYC).", "rev-vdW-DF2 search for a saddle and its ends in our DFT code, with the learned potential PET-MAD choosing the steps (100 atoms): 1,396 s on 16 vCPUs (Intel Xeon).", "rev-vdW-DF2 relaxation of a slab in our DFT code (96 atoms): 43 s on 16 vCPUs (AMD EPYC).", "rev-vdW-DF2 single point on a slab in our DFT code, with a search for lower electronic states, 3 runs (96 to 100 atoms): 43 to 816 s each on 16 vCPUs (AMD EPYC).", "r²SCAN+rVV10 single point on a slab in our DFT code, with a search for lower electronic states, 2 runs (96 to 100 atoms): 204 to 326 s each on 16 vCPUs (AMD EPYC).", "optB88-vdW single point on a slab in our DFT code, with a search for lower electronic states, 2 runs (96 to 100 atoms): 54 to 530 s each on 16 vCPUs (AMD EPYC, Intel Xeon).", "RPBE single point on a slab in our DFT code, with a search for lower electronic states, 2 runs (96 to 100 atoms): 36 to 193 s each on 16 vCPUs (AMD EPYC).", "searches for saddles and their ends with a learned potential, and not DFT (100 atoms): 7 s on one shared H100.", "rev-vdW-DF2 force constants of an adsorbate by finite differences in our DFT code (100 atoms): 552 s on 16 vCPUs (AMD EPYC)."]}